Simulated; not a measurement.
{"formula": "La2Ir2Si2C", "space_group": "C2/m", "property": "band gap", "method": {"name": "HSE06, without phonons or spin–orbit coupling", "program": "dft", "known_error": "In our tests HSE06 closed several narrow gaps, of up to 0.3 eV, and an optical one of 0.75 eV. A zero can also be false where the real crystal has a lower symmetry."}, "structure": {"cell": {"a": 11.37, "b": 4.105, "c": 7.222, "beta": 127.3}, "sites": [["La", "4i", 0.4339, 0, 0.6869], ["Ir", "4i", 0.1907, 0, 0.0728], ["Si", "4i", 0.1803, 0, 0.7284], ["C", "2a", 0, 0, 0]], "relaxed_in": "r²SCAN", "starting_structure": "a calculated one from the Alexandria database"}, "values": {"band_gap_eV": 0.0, "band_gap_with_spin_orbit_eV": null}, "ground_state": {"method": "r²SCAN", "program": "dft", "energy_above_hull_meV_per_atom": 80, "band_gap_eV": 0.0, "band_gap_with_spin_orbit_eV": 0.0, "magnetic_order": "none"}, "notes_on_the_results": {"notes": ["HSE06 with spin–orbit coupling wasn't run, since so plain a metal would have no gap with it either."]}, "run_times": {"this_property": ["HSE06 single point with band energies (7 atoms, 135 k-points, bands at 9 k-points): 22 s on 16 vCPUs (AMD EPYC)."]}}